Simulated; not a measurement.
{"formula": "In3AlSb4", "space_group": "P-43m", "property": "point defect", "of": {"defect": "interstitial In"}, "method": {"name": "r²SCAN+rVV10 supercell at one k-point, searched from several starting structures in PBEsol, corrected for its size, and set against HSE06's band edges", "program": "VASP 6.6.1, with our DFT code for the band edges and the permittivity, and pydefect 0.10.1 for the correction", "known_error": "This sort of defect wasn't checked systematically, but donors' levels deeper than 0.1 eV were 0.4 eV from measured ones on average, and anion vacancies' 0.6 eV; formation energies were 0.5 eV off for Schottky and Frenkel pairs, nearly all in halides, and a like calculation of neutral oxygen vacancies was 0.8 eV off."}, "notes": ["Charges from +3 to +1 were calculated, in a supercell of 48 atoms whose images lie 11.1 Å apart. There, at one mean-value k-point, away from Γ, VASP relaxed 14 defect structures with PBEsol, and then, with r²SCAN+rVV10, the best at each charge that the defect held. A relaxation stops, often at its first step in the second functional, once it is predicted to gain under 4 meV more in the first or 8 meV in the second, and that gain is counted. One that runs out of steps may have up to 50 meV left. The size correction (after Kumagai and Oba) uses a static permittivity of 15.2.", "Only its likeliest places were calculated, so a lower one may have been missed. Only the nearest neighbours are listed, so longer bonds may be left out.", "The remaining notes are on the crystal's structure and ground state.", "Without spin–orbit coupling, a narrow gap in r²SCAN+rVV10 of a compound of Sb, Te, Hg or Tl can be too wide as well as too narrow.", "With spin–orbit coupling a gap in r²SCAN+rVV10 is usually too narrow, so it needn't be nearer the real one than the gap without."], "values": {"host_band_gap_eV": 0.84, "stable_charges": [1, 0], "further_charges_may_be_stable": true, "transition_levels": [{"charges": "+1/0", "above_valence_band_eV": 0.83, "below_conduction_band_eV": 0.0, "kind": "shallow donor"}], "formation_energy_with_fermi_level_at_valence_band_top_eV": {"+3": 1.45, "+2": 1.35, "+1": 1.17, "0": 2.0}, "formation_energy_with_fermi_level_in_mid_gap_eV": 1.59, "growth_for_these_energies": {"favours_the_defect": "most", "chemical_potentials_from_elements_at_0_K_eV": {"In": 0.0}, "in_equilibrium_with": ["the phases into which the crystal would decompose, in its place", "elemental In"]}, "opposite_growth": {"chemical_potentials_from_elements_at_0_K_eV": {"In": -0.4}, "in_equilibrium_with": ["the phases into which the crystal would decompose, in its place", "elemental Sb", "solid InAlSb₂ from Alexandria"], "adds_to_formation_energy_eV": 0.4}}, "structure": {"cell": {"a": 6.427}, "sites": [["In", "3c", 0, 0.5, 0.5], ["Al", "1a", 0, 0, 0], ["Sb", "4e", 0.2415, 0.2415, 0.2415]], "relaxed_in": "r²SCAN+rVV10", "starting_structure": "an ordered model of a disordered alloy, made by putting other elements into a structure from the Materials Project or the Crystallography Open Database and relaxing it with the learned potential PET-OMat"}, "ground_state": {"method": "r²SCAN+rVV10", "program": "our DFT code", "energy_above_hull_meV_per_atom": 6, "magnetic_order": "none"}, "notes_on_the_results": {"notes": ["Aligned by the mean electrostatic potential, HSE06's valence-band top lies 0.14 eV below r²SCAN+rVV10's, and its conduction-band bottom 0.10 eV above r²SCAN+rVV10's, whose gap is 0.59 eV with the supercell's settings. These values leave out spin–orbit coupling, which narrows the ground state's gap by 0.21 eV. Unless it is said below, a deep level stays put while those edges move, so its depth changes by that edge's shift.", "The level (+1/0) is shallow: no supercell had that charge, and a hydrogen-like model with a calculated band mass of 0.066 free-electron masses binds it by under 0.01 eV.", "At a charge of +1, it has 1 Al at 2.95 Å, 3 In at 3.05 Å and 6 Sb at 3.21 to 3.24 Å.", "At a charge of +3 it or the atoms near it can rearrange, but the best such structure that was found misses being stable by 0.28 eV where it comes nearest: it has 4 Sb at 2.79 to 2.89 Å and 1 Al at 3.36 Å, and one Al atom has moved 3.2 Å away from it.", "These energies put the crystal 6 meV per atom above its competing phases of other formulas, which is within the functional's error, so it is taken as level with them, which narrows the chemical potentials' range or fixes them.", "No run was made at a charge of 0, so a deeper state there isn't ruled out. No run was made at a negative charge, since the search stops where PBEsol shows no level of the defect's own for more electrons, so such a state isn't ruled out. At charges of +3 and +1, six of the structures began with this In exchanged with a nearby Al, or in a further void, between cations. Low-lying results were relaxed at neighbouring charges too. The promising ones were relaxed with r²SCAN+rVV10 too, and were to count only where they lay over 0.05 eV below the best other structure. In VASP's runs with r²SCAN+rVV10, those led to a lower structure than the rest of the search did, by 0.39 eV at +3, 0.06 eV at +2 and 0.08 eV at +1. At +3 and +2 this In has taken the place of one Al, and lies 0.15 Å from that site. So the defect is there really In on Al's site, with an interstitial Al 3.33 to 3.36 Å away. At +2 that Al has 4 Sb at 2.80 Å, 1 Al at 3.28 Å and 5 In at 3.33 to 3.35 Å. At +1 this In still lies between the sites, and has taken no other element's. No barrier between the forms was calculated, so a higher one may persist, with other levels. With a shallow or a trapped carrier, the defect keeps the form that it has at the charge which binds that carrier. At +2 a structure with this In on Al's site and one with it as an ordinary interstitial are about equally low, so which of them the defect takes is uncertain. At +1 two structures with this In as an ordinary interstitial are about equally low, so which of them the defect takes is uncertain. The distortions that might trap a carrier at +3 were sought only on the In and the atoms nearest it, which needn't include the displaced Al. Once this In has the site of one Al, and that atom lies about 5.0 Å away or more, the two are taken as separate defects, and aren't counted here. Those may together cost less.", "Where this defect's charge is +3, an atom has left its site, or a carrier lies some way off, so the defect has no clear centre. The size correction's point charge is then put at whichever of several places, among the defect's parts, makes the correction largest. One point charge describes so extended a defect only roughly, so that energy and its levels are less sure.", "The remaining notes are on the crystal's structure and ground state.", "Another structure of this formula, one built by analogy with a form of In₃GaSb₄, in space group I-42m, lies 5 meV per atom below the crystal."]}, "run_times": {"this_property": ["Our DFT code, r²SCAN single point, 2 runs (8 atoms): 11 s (32 k-points) and 18 s (128 k-points) on 4 vCPUs (Intel Xeon).", "Our DFT code, r²SCAN single point with band energies, 3 runs (8 atoms, 5×5×5 k-mesh): from 14 s (bands at 4 k-points) to 20 s (bands at 36 k-points) on 4 vCPUs (Intel Xeon), summing to 49 s.", "Our DFT code, HSE06 single point with band energies (8 atoms, 54 k-points, bands at 2 k-points): 29 s on 16 vCPUs (AMD EPYC).", "Our DFT code, r²SCAN DFPT Γ-point phonons, permittivity and Born charges with their ground state (8 atoms, 128 k-points, 128-point k-mesh for the density and further k-points of its own for the field's response): 39 s on 16 vCPUs (AMD EPYC).", "pydefect, finite-size charge corrections, 20 runs: 2 to 4 s each on 4 vCPUs, summing to 56 s.", "Its runs, timed or not, include those on the perfect crystal, and any on an element, but not those behind its hull of competing phases."]}}